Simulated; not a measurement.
{"formula": "BiVO4", "space_group": "Pnna", "property": "spin–orbit splittings at the band edges", "method": {"name": "r²SCAN with spin–orbit coupling", "program": "dft", "known_error": "In our tests on 11 semiconductors with no atom heavier than tellurium, r²SCAN's split-off energies were typically 5% under the measured ones (in Carrier and Wei, arXiv:cond-mat/0403409), while its gaps are usually too narrow, and its spin splittings have had only one test against measurement (Sakano et al., arXiv:1205.3005)."}, "notes": ["The bands, and so the gap, were made self-consistent with spin–orbit coupling, with no atom moved.", "The crystal has an inversion, which with time reversal keeps every level twofold, so no band's spins are split.", "Coordinates of k are in the reciprocal axes of the conventional cell."], "values": {"r²SCAN_gap_without_the_coupling_eV": 2.48, "r²SCAN_gap_with_the_coupling_eV": 2.41, "valence_top_at": "near k = (0, 0, 0.21)", "conduction_bottom_at": "near k = (0.5, 0.15, 0.26)", "valence_spin_splitting_meV": 0, "valence_spin_splitting_coefficient_α_eV_Å": 0, "conduction_spin_splitting_meV": 0, "conduction_spin_splitting_coefficient_α_eV_Å": 0}, "structure": {"cell": {"a": 5.753, "b": 11.062, "c": 4.89}, "sites": [["Bi", "4c", 0.25, 0, 0.2215], ["V", "4d", 0.6735, 0.25, 0.25], ["O", "8e", 0.085, 0.1022, 0.9019], ["O", "8e", 0.1484, 0.6969, -0.0092]], "relaxed_in": "r²SCAN", "starting_structure": "a guess, made by putting other elements into a known structure and scaling its cell"}, "ground_state": {"method": "r²SCAN", "program": "dft", "energy_above_hull_meV_per_atom": 61, "magnetic_order": "none"}, "notes_on_the_results": {"notes": ["Without the coupling, neither edge is a threefold level that lies clear of the other bands, so no split-off energy is given.", "The remaining notes are on the crystal's structure and ground state.", "The crystal lies 61 meV per atom above another structure of this formula, one from the Materials Project in space group I4_1/a.", "Without spin–orbit coupling, a wide gap in r²SCAN of an oxide of Bi is typically within about 10% of the measured edge of absorption."]}, "run_times": {"this_property": ["r²SCAN+SOC single point with band energies (24 atoms, 36 k-points, with a search for the band edges over many further k-points): 20 s on 16 vCPUs (AMD EPYC)."]}}